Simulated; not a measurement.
{"formula": "VCo6Si", "space_group": "P4/mmm", "property": "plasma frequency and Fermi velocity", "method": {"name": "r²SCAN", "program": "The DFT code and BoltzTraP2 26.3.1", "known_error": "In our tests on 28 metals, its plasma frequencies missed the measured ones by 13% in the median and were mostly too high, most of all in the magnets Fe and FeSn, at 1.7 and 2.6 times the measured."}, "notes": ["BoltzTraP2 interpolated the bands from 225 irreducible k-points. The sums over the Fermi surface are at 300 K, without spin–orbit coupling. The plasma frequency is Drude's, unscreened. All electrons are taken to have one mean free path λ, which isn't calculated. Correlations that make electrons heavier are left out.", "These are the figures of the magnetic order that is given, and can change much with that order.", "The remaining notes are on the crystal's structure and ground state.", "r²SCAN puts the magnetic metals Cr, Fe and Co too low in energy beside many of their compounds, so one that has been made can seem unstable, most of all where that element is among its competing phases.", "r²SCAN can give a metal moments that are too large, or that the real one lacks, and can choose the wrong order."], "structure": {"cell": {"a": 4.942, "c": 3.557}, "sites": [["V", "1a", 0, 0, 0], ["Co", "2f", 0, 0.5, 0], ["Co", "4k", 0.2517, 0.2517, 0.5], ["Si", "1c", 0.5, 0.5, 0]], "relaxed_in": "r²SCAN", "starting_structure": "a calculated one from the Alexandria database"}, "values": {"plasma_frequency_eV": 3.8, "rms_fermi_velocity_1e5_m_per_s": 2.51, "resistivity_times_mean_free_path_1e-16_ohm_m2": 9.37, "lowest_plasma_frequency_eV": 3.49, "highest_plasma_frequency_eV": 4.37, "resistivity_times_mean_free_path_along_best_axis_1e-16_ohm_m2": 6.67, "resistivity_times_mean_free_path_along_worst_axis_1e-16_ohm_m2": 11.7, "spin_polarisation_of_current_percent": -15}, "ground_state": {"method": "r²SCAN", "program": "dft", "energy_above_hull_meV_per_atom": 148, "magnetic_order": "ferrimagnetic"}, "notes_on_the_results": {"notes": ["The plasma frequency is 3.49 eV in the ab plane and 4.37 along c, with a root mean square of 3.80.", "The resistivity times λ is 11.7 × 10⁻¹⁶ Ω m² in the ab plane and 6.67 along c, with a harmonic mean of 9.37.", "The mean plasma frequency is 2.48 eV for the majority spin and 2.89 eV for the minority spin, which add in squares. In these sums the two spins have 0.21 and 0.75 states per eV and atom, with root-mean-square velocities of 3.51 and 2.15 × 10⁵ m/s. With one relaxation time, the current's spin polarisation is 15%, in favour of the minority spin."]}, "run_times": {"this_property": ["r²SCAN single point with band energies, 3 runs (8 atoms, 980 k-points, spin-polarised): from 13 s (bands at 96 k-points) to 19 s (bands at 320 k-points) on 16 vCPUs (AMD EPYC), summing to 45 s.", "BoltzTraP2, band interpolation and Boltzmann transport, 2 runs (8 atoms, 17 bands): 6 s (96 irreducible k-points) and 6 s (225 irreducible k-points) on 4 vCPUs (AMD EPYC).", "Together these used 13 vCPU-minutes."]}}